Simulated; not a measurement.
{"formula": "Li2La2Si3", "space_group": "Cmcm", "property": "optical response and colour of a metal", "method": {"name": "r²SCAN", "program": "dft", "known_error": "In our tests on 21 metals, its reflectance near 633 nm missed the measured one by 4 percentage points in the median, but by 19 to 28 in copper, TiN and AuAl₂, and in an earlier test by 38 in VN."}, "notes": ["The spectrum is that of independent particles, without local fields or spin–orbit coupling. The free electrons' damping isn't calculated, but taken as 0.1 eV. The transitions between bands are smeared by 0.1 eV, and their lifetimes, which would smooth peaks and dips, are left out.", "A reflectance is a flat surface's at normal incidence, and the colour is that of its mirror reflection in daylight. They and ε are means over polarisations. The film is free-standing and has that mean ε, and the sunlight is AM1.5G. The sphere is far smaller than the wavelength, and a value for a range is a mean over photon energy. The dip is the lowest clear local minimum from 390 to 750 nm, and its place is only rough.", "r²SCAN misplaces the f levels of La, so the transitions from or to them are unreliable.", "The lowest plasmon is taken as the first energy at which ε₁ rises through zero with an ε₂ under 2, or under 5 if that zero is sharp. The strongest peak of energy loss can lie far higher. Over 8 eV ε₁ often grazes zero, so the plasmon can be many eV wide, and another zero could have counted. Its energy hasn't been tested against measurement."], "values": {"unscreened_plasma_energy_of_free_electrons_eV": 1.64, "least_unscreened_plasma_energy_over_polarisations_eV": 1.17, "polarisation_of_plasmon_and_onset": "along c", "lowest_plasmon_eV": 13.44, "interband_onset_eV": null, "reflectance_percent": {"450 nm": 46, "550 nm": 48, "633 nm": 47, "650 nm": 47}, "permittivity_at_633_nm": {"ε1": 9.2, "ε2": 18}, "dip_in_reflectance": {"wavelength_nm": 490, "reflectance_percent": 45}, "interband_ε2": {"0.5 eV": 35, "0.75 eV": 22, "1 eV": 14, "1.25 eV": 13, "1.5 eV": 16, "2 eV": 18, "3 eV": 16, "5 eV": 8.2}, "colour_CIELAB": {"L*": 74, "a*": 0, "b*": 2, "C*": 2}, "sunlight_absorbed_by_an_opaque_piece_percent": 53, "daylight_through_a_10_nm_film_percent": 25, "width_of_hyperbolic_range_eV": 0.0, "absorption_of_a_small_sphere_in_water_um2_per_um3": {"400 to 700 nm": 12, "700 to 1350 nm": 5.2}, "mean_interband_ε2_from_800_to_2500_nm": 19}, "structure": {"cell": {"a": 4.524, "b": 18.851, "c": 6.927}, "sites": [["Li", "8f", 0, 0.1878, 0.0605], ["La", "4c", 0, 0.3396, 0.25], ["La", "4c", 0, 0.5524, 0.25], ["Si", "4c", 0, 0.7196, 0.25], ["Si", "8f", 0, 0.0563, 0.578]], "relaxed_in": "r²SCAN", "starting_structure": "a calculated one from the Materials Project"}, "ground_state": {"method": "r²SCAN", "program": "dft", "energy_above_hull_meV_per_atom": 0, "magnetic_order": "none"}, "notes_on_the_results": {"notes": ["The free electrons' plasma energy is 1.64 eV (1.8 along a, 1.2 along b and 1.9 along c). The plasmon is given for light polarised along c, where the crystal conducts best. That polarisation's ε₁ first rises through zero at 0.72 eV, but with an ε₂ of 20 that is too damped to count as a plasmon. The lowest zero that is sharp, or has little loss, is the plasmon at 13.44 eV.", "Up to 8 eV, the mean ε₂ of the transitions between bands has a local peak of 20 at 2.1 eV. For light polarised along c, the ε₂ of the transitions between bands is already over 1 at 0.3 eV, the lowest energy that is looked at, so no onset is given. A clear window, in which it stays under 1 just above the plasmon, is looked for only where the plasmon lies under 5 eV.", "At 633 nm, by axis, ε is 8.0 + 11i along a, 4.9 + 24i along b and 15 + 20i along c. Depending on the polarisation, it reflects 38% along a, 54% along b and 49% along c, a contrast of 16 points.", "The absorption of a small sphere of it in water has no strong, clear peak between 0.5 and 5 eV, but rises to 62 μm² per μm³ by 5 eV. The sphere's plasmon needs ε₁ near −3.5 and a small ε₂.", "From 2.89 eV to 3.80 eV, ε₁ is negative for one polarisation and positive for another, and that is the widest of several such stretches. But to count as hyperbolic it has to be larger in size than ε₂ in both, and no such range is 0.05 eV wide. Within that stretch it comes nearest at 3.36 eV, where ε is 3.2 + 13i along a, −2.4 + 14i along b and −3.6 + 15i along c."]}, "run_times": {"this_property": ["r²SCAN single point with independent-particle optics (14 atoms, 240 k-points, 132 empty bands): 50 min on 4 vCPUs (AMD EPYC)."]}}